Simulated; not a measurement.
{"formula": "AuO", "space_group": "C2/m", "property": "band gap", "method": {"name": "HSE06, without phonons or spin–orbit coupling, but for the values that name the coupling", "program": "dft", "known_error": "In our one test on a compound with trivalent Cu, Ag or Au, the mixed-valent AgO, HSE06's gap was a few tenths of an eV narrower than the measured one, though it often overstates other metals' gaps between d levels."}, "notes": ["HSE06's band edges were sought on its k-mesh, at points where the ground state's bands lie at or near their edges, and where its own levels pointed to a narrower gap. So a place that symmetry doesn't fix is usually taken from those bands, and is only rough.", "The change that spin–orbit coupling makes to the gap is from HSE06 made self-consistent with it.", "Coordinates of k are in the reciprocal axes of the conventional cell."], "caution": "The crystal's structure or ground state is in some doubt; see the notes after the results.", "values": {"band_gap_eV": 0.73, "gap_type": "indirect", "valence_top_at": "zone-boundary point k = (0.5, 0.5, 0.5)", "conduction_bottom_at": "near k = (0, 0.33, 0.5)", "least_direct_gap_eV": 1.35, "least_direct_gap_at": "near k = (0, 0.44, 0.5)", "band_gap_with_spin_orbit_eV": 0.74, "least_direct_gap_with_spin_orbit_eV": 1.34}, "structure": {"cell": {"a": 6.321, "b": 3.06, "c": 6.227, "beta": 81.94}, "sites": [["Au", "2a", 0, 0, 0], ["Au", "2d", 0, 0.5, 0.5], ["O", "4i", 0.0925, 0, 0.2971]], "relaxed_in": "r²SCAN+rVV10", "starting_structure": "a calculated one from the Alexandria database"}, "ground_state": {"method": "r²SCAN+rVV10", "program": "dft", "energy_above_hull_meV_per_atom": 63, "band_gap_eV": 0.15, "band_gap_with_spin_orbit_eV": 0.18, "magnetic_order": "none"}, "notes_on_the_results": {"notes": ["In hindsight, the test on AgO probably shows no error of HSE06's.", "The remaining notes are on the crystal's structure and ground state.", "The crystal's relaxation moved far from the starting structure.", "Another structure of this formula, one built by analogy with a form of AgO, in space group P2_1/c, lies 40 meV per atom below the crystal."]}, "run_times": {"this_property": ["HSE06 single point with band energies, 2 runs (4 atoms): 5 s (81 k-points, bands at 3 k-points) and 12 s (288 k-points, bands at 6 k-points) on 16 vCPUs (AMD EPYC).", "HSE06+SOC single point with band energies (4 atoms, 81 k-points, bands at 3 k-points): 27 s on 16 vCPUs (AMD EPYC).", "Together these used 12 vCPU-minutes."]}}